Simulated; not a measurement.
{"material": "amorphous Al₀.₇Ca₀.₃O₁.₃₅ on SiGe₃", "family": "amorphous insulators on silicon, germanium and other cubic channels", "design": {"channel": "SiGe3", "host": "Al", "guest": "Ca", "share": 0.3, "nitrogen": 0}, "what": "one cell of amorphous Al₀.₇Ca₀.₃O₁.₃₅", "formula": "Al36Ca15O69", "method": "Quenched from the melt with the learned potential PET-MAD, which also gave the vibrations, and relaxed with its cell in r²SCAN (our DFT code). The gap with vibrations is from one snapshot, so its difference from the gap at rest is noisy. A gap is at Γ. It passes over one filled level for every 20 anions, and up to as many empty ones that are spread over fewer than ten atoms. Our DFT code is version 0.2.0, and VASP is version 6.6.1, in our patched build r10. PET-MAD gives forces in two ways, as the gradient of its energy and by a quicker direct prediction, which needn't agree with it. This cell was quenched with the gradient, and the glasses in the method's own check against measurements with the direct forces. The optical permittivity is from r²SCAN in VASP.", "check_against_measurements": {"summary": "This method failed its check, against internal photoemission from one group on 12 channels and photoemission from seven groups on silicon. Between channels, a change in the insulator's conduction edge over the channel's valence edge was 0.68 eV off (root mean square), where 0.5 was allowed and predicting no change gives 0.70. A change of insulator was 0.69 eV off for electrons, against 0.64, and 0.87 for holes, against 0.92. Without silica, both were about twice as far off as predicting no change. Against internal photoemission, the conduction edges of insulators other than silica lay 0.5 eV too low on silicon, on average, and 0.5 eV too high on germanium. Barriers for holes were 0.7 eV too high on average, and Al₂O₃'s and HfO₂'s on silicon 0.9 to 2.3 eV too high. Nine of the alloy channels weren't compared, SiGe among them. The channel's gap, which the barrier for electrons subtracts, is unchecked, as are the density, the permittivity and the bonds.", "properties": {}}, "caveats": ["By our own rule, a cell is partly crystallised if its cations' strongest Bragg peak is over half a perfect crystal's. Glassy ones have 0.15 to 0.4 of it, and some lie between.", "The hybrid's gaps of these glasses can miss those of real films by about 2 eV either way. Silica's is 9.9 eV against a measured 8.9 (Afanas'ev and Stesmans, 2000)."], "quench_ps": 13.8, "partly_crystallised": false, "density_g_cm3": 2.926, "optical_permittivity_zz": 2.759, "gap_ev": {"r2scan": 4.293, "hse06": 5.331, "dielectric_dependent_pbe0": 7.147, "dielectric_dependent_pbe0_with_vibrations": 6.811}, "cations": {"Al": {"anions_around": 4.25, "median_bond_angstrom": 1.775}, "Ca": {"anions_around": 5.8, "median_bond_angstrom": 2.367}}, "largest_force_left_ev_angstrom": 0.034, "structure_from_learned_potential": {"lattice_angstrom": [[11.509, 0.0, 0.0], [0.0, 11.509, 0.0], [0.0, 0.0, 11.509]], "sites_fractional": [["O", 0.0897, 0.8473, 0.5855], ["O", 0.2353, 0.8215, 0.8187], ["O", 0.276, 0.0629, 0.9009], ["O", 0.4472, 0.8991, 0.8069], ["O", 0.6275, 0.5946, 0.1704], ["O", 0.9918, 0.4235, 0.4448], ["O", 0.4745, 0.0883, 0.3393], ["Al", 0.3714, 0.7327, 0.3843], ["Ca", 0.6785, 0.5752, 0.9838], ["Ca", 0.603, 0.2248, 0.3571], ["O", 0.5822, 0.7148, 0.8924], ["O", 0.8256, 0.8811, 0.5528], ["O", 0.5606, 0.5218, 0.551], ["O", 0.7592, 0.1266, 0.7079], ["Al", 0.1552, 0.5985, 0.3654], ["O", 0.6467, 0.2131, 0.1587], ["Al", 0.5092, 0.3758, 0.5727], ["Al", 0.2235, 0.9025, 0.3328], ["Ca", 0.2119, 0.7089, 0.6445], ["Ca", 0.9605, 0.7639, 0.4633], ["O", 0.3836, 0.7341, 0.9908], ["Al", 0.694, 0.3216, 0.9332], ["Ca", 0.0998, 0.4814, 0.8663], ["Al", 0.8458, 0.5462, 0.6716], ["Al", 0.8026, 0.9196, 0.9695], ["Ca", 0.125, 0.3333, 0.2099], ["Al", 0.7464, 0.293, 0.648], ["O", 0.7383, 0.3405, 0.7927], ["O", 0.9357, 0.4272, 0.2056], ["Al", 0.0056, 0.2161, 0.6626], ["Al", 0.5195, 0.9487, 0.3741], ["Al", 0.8399, 0.1458, 0.8392], ["Ca", 0.5959, 0.0239, 0.752], ["O", 0.8248, 0.649, 0.5591], ["Ca", 0.941, 0.7238, 0.1459], ["Ca", 0.845, 0.1567, 0.1955], ["Al", 0.7419, 0.9174, 0.2133], ["O", 0.8184, 0.7633, 0.9868], ["O", 0.4639, 0.6698, 0.2864], ["O", 0.3847, 0.5104, 0.1032], ["Al", 0.1075, 0.0773, 0.2999], ["O", 0.7729, 0.5255, 0.3556], ["Al", 0.6912, 0.8133, 0.5326], ["O", 0.9414, 0.5677, 0.9878], ["O", 0.747, 0.1766, 0.961], ["Al", 0.5013, 0.6536, 0.6043], ["O", 0.5321, 0.1294, 0.9107], ["O", 0.3806, 0.6964, 0.5274], ["O", 0.9831, 0.4986, 0.7039], ["Al", 0.391, 0.1349, 0.9697], ["Al", 0.4166, 0.3959, 0.9943], ["O", 0.7827, 0.771, 0.2515], ["Al", 0.6409, 0.7118, 0.2818], ["Al", 0.0268, 0.9571, 0.1301], ["O", 0.241, 0.4777, 0.3202], ["O", 0.2727, 0.0234, 0.6601], ["O", 0.3366, 0.271, 0.0011], ["O", 0.7968, 0.2736, 0.3489], ["Al", 0.9008, 0.6773, 0.8933], ["O", 0.2091, 0.5105, 0.6996], ["O", 0.0133, 0.7478, 0.8259], ["Al", 0.6863, 0.7528, 0.7916], ["Al", 0.3106, 0.6042, 0.0056], ["O", 0.0131, 0.6266, 0.307], ["O", 0.3336, 0.4893, 0.9004], ["O", 0.9701, 0.2253, 0.8105], ["O", 0.2478, 0.0223, 0.2322], ["Al", 0.7127, 0.5576, 0.4923], ["Al", 0.0887, 0.4654, 0.5941], ["O", 0.4438, 0.0708, 0.1023], ["O", 0.3998, 0.3272, 0.4748], ["O", 0.4181, 0.6366, 0.739], ["O", 0.3034, 0.252, 0.2589], ["O", 0.8744, 0.9424, 0.1211], ["Ca", 0.935, 0.9107, 0.7195], ["O", 0.1204, 0.5953, 0.5123], ["O", 0.1185, 0.3094, 0.616], ["Al", 0.369, 0.1152, 0.2329], ["O", 0.7642, 0.4439, 0.594], ["Al", 0.3576, 0.3729, 0.3365], ["O", 0.7896, 0.6315, 0.7949], ["O", 0.0629, 0.9188, 0.2782], ["Ca", 0.0992, 0.1658, 0.9512], ["O", 0.6153, 0.7484, 0.655], ["O", 0.1778, 0.0197, 0.4339], ["O", 0.884, 0.2433, 0.5691], ["Ca", 0.4914, 0.8744, 0.0802], ["O", 0.0271, 0.1983, 0.3479], ["Al", 0.9218, 0.5065, 0.3363], ["O", 0.6418, 0.7002, 0.4372], ["O", 0.0569, 0.352, 0.0176], ["Al", 0.1325, 0.7738, 0.9215], ["O", 0.0533, 0.108, 0.1411], ["Al", 0.932, 0.4309, 0.0536], ["O", 0.6168, 0.2665, 0.5635], ["O", 0.5876, 0.8655, 0.2562], ["O", 0.755, 0.0309, 0.3126], ["O", 0.1678, 0.6355, 0.9805], ["O", 0.6032, 0.9394, 0.502], ["O", 0.5007, 0.4117, 0.284], ["O", 0.7855, 0.4023, 0.0279], ["Al", 0.1459, 0.9871, 0.5788], ["Al", 0.4874, 0.5432, 0.2106], ["Al", 0.3495, 0.4946, 0.7495], ["Al", 0.4394, 0.7513, 0.8481], ["O", 0.5656, 0.4004, 0.9715], ["Al", 0.6182, 0.1166, 0.0438], ["O", 0.9051, 0.0161, 0.8976], ["O", 0.0833, 0.8532, 0.0398], ["Ca", 0.7103, 0.402, 0.2128], ["O", 0.0335, 0.0697, 0.6377], ["O", 0.2228, 0.7384, 0.3404], ["Ca", 0.2949, 0.2262, 0.6069], ["Ca", 0.7827, 0.0617, 0.504], ["Al", 0.3037, 0.9567, 0.7945], ["O", 0.6719, 0.9662, 0.059], ["O", 0.7368, 0.8922, 0.8175], ["Al", 0.9265, 0.2857, 0.4268], ["O", 0.3792, 0.883, 0.3714], ["O", 0.4208, 0.3735, 0.6975]]}, "structure_after_r2scan": {"lattice_angstrom": [[11.421, 0.138, -0.012], [0.138, 11.476, -0.268], [-0.012, -0.268, 11.597]], "sites_fractional": [["O", 0.0928, 0.8462, 0.5832], ["O", 0.2296, 0.8275, 0.8164], ["O", 0.2703, 0.0649, 0.9059], ["O", 0.445, 0.8982, 0.8066], ["O", 0.6258, 0.5973, 0.1683], ["O", 0.9899, 0.4248, 0.4463], ["O", 0.4729, 0.0865, 0.3455], ["Al", 0.3712, 0.7332, 0.3938], ["Ca", 0.6804, 0.5778, 0.9832], ["Ca", 0.6138, 0.213, 0.3508], ["O", 0.5836, 0.7243, 0.8987], ["O", 0.8258, 0.8789, 0.5577], ["O", 0.5605, 0.5226, 0.546], ["O", 0.7581, 0.1227, 0.7064], ["Al", 0.1562, 0.5977, 0.3657], ["O", 0.6529, 0.2121, 0.1571], ["Al", 0.5113, 0.3759, 0.5653], ["Al", 0.2237, 0.9013, 0.3395], ["Ca", 0.2094, 0.7051, 0.648], ["Ca", 0.9603, 0.7573, 0.4673], ["O", 0.3788, 0.7376, 0.9874], ["Al", 0.6935, 0.3256, 0.9273], ["Ca", 0.102, 0.4697, 0.8608], ["Al", 0.8449, 0.5477, 0.6701], ["Al", 0.8083, 0.9223, 0.9727], ["Ca", 0.1287, 0.3249, 0.1975], ["Al", 0.7446, 0.2984, 0.6446], ["O", 0.7304, 0.349, 0.788], ["O", 0.9401, 0.4221, 0.2005], ["Al", 0.0041, 0.2162, 0.6617], ["Al", 0.5176, 0.9478, 0.3821], ["Al", 0.8398, 0.1425, 0.8351], ["Ca", 0.5945, 0.0214, 0.7518], ["O", 0.8217, 0.6504, 0.563], ["Ca", 0.946, 0.725, 0.1485], ["Ca", 0.8515, 0.1571, 0.2031], ["Al", 0.7406, 0.9218, 0.2163], ["O", 0.8238, 0.7668, 0.9892], ["O", 0.4645, 0.672, 0.2928], ["O", 0.3815, 0.5195, 0.0998], ["Al", 0.1117, 0.0785, 0.3056], ["O", 0.7741, 0.5287, 0.3521], ["Al", 0.691, 0.8113, 0.5389], ["O", 0.9424, 0.5652, 0.9863], ["O", 0.741, 0.1788, 0.9503], ["Al", 0.5003, 0.6537, 0.6088], ["O", 0.5258, 0.1246, 0.9139], ["O", 0.3784, 0.6978, 0.5345], ["O", 0.9837, 0.4992, 0.7017], ["Al", 0.3859, 0.135, 0.9774], ["Al", 0.4152, 0.3972, 0.9953], ["O", 0.784, 0.775, 0.2505], ["Al", 0.6429, 0.7141, 0.2828], ["Al", 0.0309, 0.9579, 0.1343], ["O", 0.2412, 0.4766, 0.314], ["O", 0.2715, 0.0261, 0.6638], ["O", 0.3357, 0.2754, 0.0108], ["O", 0.7977, 0.2849, 0.3462], ["Al", 0.9037, 0.6747, 0.8938], ["O", 0.2116, 0.5064, 0.695], ["O", 0.0104, 0.7471, 0.8235], ["Al", 0.6866, 0.7558, 0.7964], ["Al", 0.3095, 0.6069, 0.9991], ["O", 0.0128, 0.6233, 0.3077], ["O", 0.3352, 0.4845, 0.8963], ["O", 0.9649, 0.2273, 0.8079], ["O", 0.2515, 0.0145, 0.24], ["Al", 0.7128, 0.5582, 0.4894], ["Al", 0.0891, 0.4638, 0.5899], ["O", 0.4402, 0.0692, 0.1048], ["O", 0.401, 0.3321, 0.467], ["O", 0.4206, 0.633, 0.7421], ["O", 0.3009, 0.2465, 0.2621], ["O", 0.8765, 0.9487, 0.1265], ["Ca", 0.9371, 0.9072, 0.7204], ["O", 0.1205, 0.593, 0.5115], ["O", 0.1168, 0.3053, 0.6129], ["Al", 0.3692, 0.1091, 0.2377], ["O", 0.7645, 0.4452, 0.5897], ["Al", 0.3594, 0.3732, 0.3302], ["O", 0.7885, 0.6316, 0.7969], ["O", 0.0641, 0.9215, 0.2804], ["Ca", 0.0876, 0.1539, 0.948], ["O", 0.6138, 0.7499, 0.6599], ["O", 0.1779, 0.0246, 0.4408], ["O", 0.8817, 0.243, 0.5687], ["Ca", 0.4965, 0.8744, 0.077], ["O", 0.0235, 0.197, 0.3513], ["Al", 0.9235, 0.5022, 0.3328], ["O", 0.6432, 0.7024, 0.4369], ["O", 0.0591, 0.3466, 0.0105], ["Al", 0.1317, 0.7749, 0.917], ["O", 0.0595, 0.1085, 0.1447], ["Al", 0.9337, 0.4291, 0.0496], ["O", 0.6209, 0.2648, 0.555], ["O", 0.5859, 0.8677, 0.2576], ["O", 0.7493, 0.0392, 0.3178], ["O", 0.1663, 0.6348, 0.9663], ["O", 0.6026, 0.9394, 0.5091], ["O", 0.4983, 0.4137, 0.2739], ["O", 0.7861, 0.4038, 0.0244], ["Al", 0.1455, 0.9866, 0.5815], ["Al", 0.485, 0.547, 0.2086], ["Al", 0.3523, 0.4906, 0.7471], ["Al", 0.4393, 0.7532, 0.8493], ["O", 0.5648, 0.4017, 0.9747], ["Al", 0.6211, 0.1187, 0.039], ["O", 0.9105, 0.0194, 0.9018], ["O", 0.084, 0.8511, 0.0407], ["Ca", 0.7067, 0.402, 0.2081], ["O", 0.027, 0.0667, 0.6397], ["O", 0.2217, 0.7381, 0.3466], ["Ca", 0.2964, 0.2208, 0.5857], ["Ca", 0.784, 0.058, 0.512], ["Al", 0.3011, 0.9593, 0.7952], ["O", 0.6746, 0.9691, 0.06], ["O", 0.7401, 0.8944, 0.8222], ["Al", 0.9233, 0.2883, 0.4304], ["O", 0.3778, 0.8833, 0.3861], ["O", 0.4257, 0.3692, 0.6899]]}, "run_times": ["r²SCAN and HSE06 on the channel's crystal in our DFT code (8 atoms): 227 s on 16 vCPUs (AMD EPYC).", "melt and quench of the insulator on the channel with PET-MAD, 10 runs (245 atoms): 531 to 1,505 s each on 16 vCPUs (AMD EPYC, Intel Xeon).", "r²SCAN relaxation of the stack in our DFT code, 10 runs (245 atoms): 160 to 1,078 s each on 16 vCPUs (AMD EPYC, Intel Xeon).", "melt, quench and vibrations of the glass with PET-MAD, on its energy's gradient, 6 runs (120 atoms): 6,533 to 6,883 s each on 4 vCPUs (AMD EPYC).", "r²SCAN relaxation of the glass in our DFT code, 6 runs (120 atoms): 130 to 275 s each on 16 vCPUs (AMD EPYC, Intel Xeon).", "levels of the glass in our DFT code, once with HSE06 and twice with dielectric-dependent PBE0, 6 runs (120 atoms): 269 to 427 s each on 16 vCPUs (AMD EPYC, Intel Xeon)."]}